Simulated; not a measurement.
{"formula": "BaSrPdAu", "space_group": "Amm2", "property": "Bader charges", "method": {"name": "r²SCAN, with Bader's analysis of the density", "program": "our DFT code", "known_error": "In our tests on over 100 crystals, our DFT code's and VASP's mean charges of an element differed by 0.01 e in the median, and by about 0.3 e at most, in perchlorates, where our DFT code's match a calculation with all the electrons."}, "notes": ["A Bader charge is not an oxidation state: in a salt it's usually smaller, and in an alloy it also counts how the atoms share the space.", "Our own script averages the atoms' charges, and gives any maximum of the density on a bond between two like atoms of a non-metal or metalloid to those atoms.", "Electrons between the atoms, as in an electride, count as an atom's unless the density has a maximum there.", "The values leave out spin–orbit coupling."], "values": {"mean_charges_e": {"Ba": 1.18, "Sr": 1.33, "Pd": -1.25, "Au": -1.27}, "mean_basin_volumes_Å3": {"Ba": 28.8, "Sr": 21.9, "Pd": 34.8, "Au": 35.7}}, "structure": {"cell": {"a": 4.736, "b": 4.383, "c": 11.677}, "sites": [["Ba", "2a", 0, 0, 0], ["Sr", "2b", 0.5, 0, 0.2773], ["Pd", "2a", 0, 0, 0.7147], ["Au", "2b", 0.5, 0, 0.5705]], "relaxed_in": "r²SCAN", "starting_structure": "a calculated one from the Alexandria database"}, "ground_state": {"method": "r²SCAN", "program": "our DFT code", "energy_above_hull_meV_per_atom": 8, "magnetic_order": "none"}, "run_times": {"this_property": ["Our DFT code, r²SCAN single point with Bader charges (4 atoms, 1,728 k-points): 38 s on 4 vCPUs (AMD EPYC)."]}}